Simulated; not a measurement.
{"step": "Ir(Me-amd)(CO)2* → Ir(Me-amd)(CO)* + CO*", "covered_by": "CH3*, 10 in the cell, or 6.2 a nm²", "abbreviations": {"Me-amd": "N,N'-dimethylacetamidinate, C4H9N2"}, "face": "Ir(111)", "about": "Part of a network of reactions for the thermal atomic layer deposition of Ir on itself. The slab was cut from the crystal at rev-vdW-DF2's lattice (a = 3.859 Å), and is 11.1 Å thick, with its lowest 67% of atoms held. In rev-vdW-DF2's tests of this slab with Cl, CO and an adatom, a finer k-mesh than the energies' moved an energy of adsorption by up to 0.02 eV (1.0%), a wider cell (where the site was the same) by 0.05 eV (2.3%), and more held layers by 0.06 eV (2.9%), where the percentages are of those energies' mean size.", "method": "Plane-wave PAW DFT in our DFT code. rev-vdW-DF2 made the structures and vibrations, from starts that learned potentials proposed, and r²SCAN+rVV10, optB88-vdW and RPBE are single points on those structures. optB88-vdW is close kin to rev-vdW-DF2, so their agreement shows little. RPBE has no dispersion, so it binds large fragments too weakly, to the slab and to each other. A star marks what is adsorbed. Energies are electronic, with no zero-point energy unless they say so. PET-MAD ran with D3 dispersion. The slab is Ir150, with its lowest 100 atoms held, in a cell of 1.61 nm² by 30 Å, with a dipole correction. Its k-mesh is 2×2 shifted for structures and 3×3 shifted for energies, which are extrapolated from a Gaussian smearing of 0.2 eV. Each energy had a search for lower electronic states. rev-vdW-DF2's also tested for a magnet, and the other methods have spin only where it found one. In a bond or a structure the slab's atoms are marked (s) and the layer's (l), and z is from the slab's highest atom under the layer alone. Atoms count as bonded within 1.22 times the sum of their covalent radii plus 0.1 Å, and hollows of different stacking aren't told apart. Wavenumbers are with the slab held still, so by the reduced mass the stretch of a bond to one of its atoms is too low, by up to about half where that atom is much the lighter. The layer is held still too, so the stretch of a heavy atom's bond to one of its light atoms can be several times too low. The layer's copies are spectators, and whatever the equation names is added to them. Every structure has that same count, which stay whole on the slab but are arranged anew, and its energy is taken against the layer alone, as its own search arranged it, which needn't be the lowest way. What is added can squeeze the spectators into the rest of a small cell, which can cost more than on a wide face at this coverage. Only a metal atom that is added, bare or in a complex, may bond to spectators, and not if one of its ligands is their like. Any other bond to one counts as another species, and so as another step. Whether such a layer would form, or last at a process's temperature, isn't tested here. Each reactant and product is at its lowest found, in a cell of its own with the whole layer. But Ir(Me-amd)(CO)2* was sought by landing the free molecule, so a lower form may lie behind a barrier. A path may pass through such a form, and the values still count from the given one.", "the_layer_alone_in_rev-vdW-DF2": {"copies_by_their_bonds": {"C to 1 Ir": 10}}, "search": "The learned potential PET-MAD began 18 scans and 40 guesses with the bonds half made, tried tops in 96 further arrangements of the spectators, and refined the lowest. DFT tried 2 of its lowest paths, and a lower one may exist. Moves between sites, of the spectators too, are taken to be faster than the step.", "known_errors": ["Against 15 barriers of small molecules on Ru, Rh, Ir and NiAl, derived from measurements (three are those of functionals that match molecular beams, one of them RPBE), the mean absolute error was 0.41 eV (46% of the mean size) in rev-vdW-DF2, 0.50 (55%) in r²SCAN+rVV10, 0.35 (39%) in optB88-vdW and 0.16 (18%) in RPBE. On average rev-vdW-DF2 put the 7 from the gas 0.56 eV (77%) too low, the 5 splittings on the surface 0.29 eV (31%) too low and the 3 recombinations 0.28 eV (22%) too high. In rev-vdW-DF2, 29 differences between them of over 0.2 eV (0.87 on average) were 58% off, and 86% had the right sign. So rev-vdW-DF2 missed our pass mark (0.2 eV and 25%, with differences under 50% off and 85% right in sign). RPBE met it. Trends between faces are barely tested. No measured case had a halogen, a precursor or a large ligand, or was on Mo or a silicide.", "In all 26 whole reactions that were checked against tabulated enthalpies (of metal halides, carbonyls and RuO₄), all four methods put the way from the gaseous precursor to the film too far uphill, by a mean 1.6 to 1.9 eV a molecule (47% to 57% of the mean size). Their spread doesn't show this error, and how it's shared among the steps is unknown.", "That check is of clean faces. Among spectators only two values were checked, water's binding among O on Ru and CO's barrier to burning among O on Rh (with 0.44 of a layer, against the measured 0.5), and the mean absolute error was 0.18 eV (20% of the mean size) in rev-vdW-DF2, 0.33 (37%) in r²SCAN+rVV10, 0.18 (21%) in optB88-vdW and 0.27 (30%) in RPBE. These are too few for a pass.", "A lower arrangement may exist. A fragment that is no step's reactant has seldom had such a start.", "Of 161 random states and tops on covered faces, a search twice as long from another seed found one lower by over 0.1 eV for 29 (18%), by 1.12 eV at most, and only a higher one for 25. It found one for 1 of the 2 that had none.", "In 14 random cases with no spin in the narrower cells, VASP's r²SCAN+rVV10 gave the saddles' heights over their two ends within 0.008 eV of this program's on average (1.0% of their mean size), and 0.04 eV at worst."], "outcome": "The top is a saddle that was converged on DFT's forces, with a negative curvature along its mode. DFT relaxations from its two sides gave the structures before and after it. Those could stop at 0.05 eV/Å, so either may be a shelf and no true minimum.", "top_above_the_reactants_eV": {"covered": {"rev-vdW-DF2": 0.34, "r²SCAN+rVV10": 0.33, "optB88-vdW": 0.33, "RPBE": 0.26, "range": "0.08 eV, 25% of their mean size (0.01 eV without RPBE)"}, "clean": {"rev-vdW-DF2": 0.07, "r²SCAN+rVV10": -0.04, "optB88-vdW": 0.14, "RPBE": 0.82}}, "top_above_the_free_molecule_eV": {"covered": {"rev-vdW-DF2": -1.45, "r²SCAN+rVV10": -2.07, "optB88-vdW": -1.47, "RPBE": 1.42, "range": "3.49 eV, 218% of their mean size (0.62 eV without RPBE)", "signs": "differ, but only by RPBE's"}, "clean": {"rev-vdW-DF2": -3.32, "r²SCAN+rVV10": -4.0, "optB88-vdW": -3.21, "RPBE": -0.64}}, "rise_of_the_top_from_the_clean_face_eV": {"rev-vdW-DF2": 1.87, "r²SCAN+rVV10": 1.93, "optB88-vdW": 1.74, "RPBE": 2.06, "range": "0.32 eV, 17% of their mean size (0.19 eV without RPBE)", "signs": "agree"}, "entrance": {"about": "A rough estimate of what it costs to get through the layer. PET-MAD pressed the molecule through the layer onto the slab and lifted it off in several ways, and DFT relaxed only the highest point of the lowest one or two, with the height of its centre held and springs that keep its bonds from stretching far, which can raise it. A point whose layer then moved by over 0.8 Å is passed over, so the easiest way in may be lower. It lay 2.7 Å from the slab. That is no saddle, it includes any rearranging of the layer, and the factor has no entropy. The layer moved by up to 0.3 Å in that relaxation, so a point further in may lie higher.", "above_the_free_molecule_eV": {"rev-vdW-DF2": 0.4, "r²SCAN+rVV10": -0.15, "optB88-vdW": 0.42, "RPBE": 3.01, "range": "3.16 eV, 318% of their mean size (0.57 eV without RPBE)", "signs": "differ"}, "°C": [200, 300, 400], "log10_Boltzmann_factor": {"rev-vdW-DF2": [-4.3, -3.5, -3.0], "r²SCAN+rVV10": [0.0, 0.0, 0.0], "optB88-vdW": [-4.5, -3.7, -3.2], "RPBE": [-32.0, -26.4, -22.5], "range": [32.0, 26.4, 22.5], "range_without_RPBE": [4.5, 3.7, 3.2]}}, "rates": {"about": "By transition-state theory, at kT/h over the highest in free energy of the top and the two sides, with no tunnelling, diffusion or count of equivalent paths. Where two fragments meet, a constant is per site, and is to be multiplied by both coverages. The adsorbate's atoms vibrate harmonically on a rigid slab, with imaginary modes and those under 50 cm⁻¹ raised to that, which understates the entropy of what is loosely bound. They leave out the layer's own vibrations and the entropy of its arrangements. The products apart have no energy here, so no rise to them is counted.", "°C": [200, 300, 400], "forward": {"rev-vdW-DF2_zero_point_change_to_the_top_eV": -0.03, "rev-vdW-DF2_prefactor_over_the_top_at_300_°C_per_s": "2.3e+13", "log10_rate_constant_per_s": {"rev-vdW-DF2": [10.0, 10.7, 11.1], "r²SCAN+rVV10": [10.1, 10.7, 11.2], "optB88-vdW": [10.1, 10.7, 11.2], "RPBE": [10.9, 11.4, 11.7], "range": [0.9, 0.7, 0.6], "range_without_RPBE": [0.1, 0.0, 0.1]}}, "from_the_gas": {"about": "Of an ideal gas that is trapped at every collision, and then either leaves or takes this step, on 15 sites a nm². It assumes a free way to where the path begins, which may be a ready hole in the layer, so the real chance may be orders of magnitude lower, as by the entrance's factor.", "collisions_per_site_and_s_at_10_Pa": [4400.0, 4000.0, 3700.0], "log10_chance_per_collision_if_the_way_in_is_free": {"rev-vdW-DF2": [0.0, 0.0, 0.0], "r²SCAN+rVV10": [0.0, 0.0, 0.0], "optB88-vdW": [0.0, 0.0, 0.0], "RPBE": [-23.3, -20.5, -18.5], "range": [23.3, 20.5, 18.5], "range_without_RPBE": [0.0, 0.0, 0.0]}}}, "in_rev-vdW-DF2": {"apart": {"Ir(Me-amd)(CO)2*": "Ir to 3 Ir; C to 1 Ir"}, "along_the_path": {"before": {"eV_against_the_top_on_the_structures_mesh": -0.34, "parting_Ir1–C17_Å": 2.08, "bonded": "Ir to 3 Ir; C to 1 Ir"}, "top": {"eV_against_the_top_on_the_structures_mesh": 0.0, "parting_Ir1–C17_Å": 2.87, "bonded": "Ir to 3 Ir; C to 1 Ir"}, "after": {"eV_against_the_top_on_the_structures_mesh": -0.23, "parting_Ir1–C17_Å": 3.28, "bonded": "Ir to 3 Ir; C to 2 Ir"}}, "at_the_top": {"bonds_to_the_slab_Å": {"Ir1–Ir(s)": [2.55, 2.75, 2.79], "C17–Ir(s)": [1.87]}, "own_bonds_Å": {"Ir1–N6": 2.19, "C2–N6": 1.45, "N6–C7": 1.32, "C7–C8": 1.49, "Ir1–N12": 2.07, "C7–N12": 1.35, "N12–C13": 1.45, "C17–O18": 1.17, "Ir1–C19": 1.82, "C19–O20": 1.17}, "bader_charge_e": -0.01, "bader_charges_e": {"Ir1": 0.64, "C2": 0.36, "N6": -1.1, "C7": 1.03, "C8": 0.01, "N12": -1.05, "C13": 0.36, "C17": 0.86, "O18": -1.12, "C19": 0.93, "O20": -1.13}, "work_function_eV": {"the_layer_alone": 4.96, "with_it": 4.34}, "wavenumbers_cm-1": "182i 48 61 63 81 83 93 103 110 120 134 151 168 204 212 223 248 261 297 333 365 389 462 473 486 534 556 569 583 789 931 1007 1042 1071 1091 1117 1133 1185 1346 1374 1390 1410 1416 1420 1432 1441 1447 1478 1558 1872 1928 2886 2902 2947 2952 2963 3011 3013 3046 3068", "to_the_nearest_spectators_Å": ["H16–H(l) 2.04", "H5–H(l) 2.17", "O18–H(l) 2.30"], "structure_Å": "Ir1 0.00 0.00 2.11; C2 -1.72 1.71 4.55; H3 -1.81 1.10 5.46; H4 -1.66 2.77 4.84; H5 -2.62 1.57 3.96; N6 -0.56 1.31 3.77; C7 0.67 1.36 4.22; C8 1.12 1.97 5.51; H9 2.15 2.35 5.42; H10 0.46 2.80 5.79; H11 1.10 1.22 6.32; N12 1.49 0.74 3.34; C13 2.68 0.05 3.77; H14 3.30 0.69 4.41; H15 2.44 -0.88 4.32; H16 3.27 -0.22 2.88; C17 -2.80 -0.51 1.70; O18 -3.27 -0.40 2.77; C19 -0.25 -1.54 3.05; O20 -0.49 -2.55 3.59; Ir(s) -1.81 -0.77 0.13; Ir(s) 0.95 -0.81 -0.11; Ir(s) -0.42 1.61 -0.08; H(l) 3.19 -2.20 2.37; H(l) -2.77 3.00 2.32; H(l) -5.04 1.04 2.49"}}, "notes": ["Where a top lies below the reactants or the products, the barrier is only the rise to the higher of those.", "In RPBE the reactant lies above the free molecule at this structure, so barriers and rates from that state mean little there."], "run_times": ["a search for a fragment's layers with the learned potential PET-MAD (250 atoms): 11,348 s on 16 vCPUs (AMD EPYC).", "anneals by molecular dynamics, and relaxations with a learned potential, and not DFT (190 atoms): 142 s on one shared H100.", "relaxations with a learned potential, and not DFT (190 atoms): 3 s on one shared H100.", "rev-vdW-DF2 relaxation of a slab in our DFT code, 4 runs (190 atoms): 348 to 913 s each on 16 vCPUs (AMD EPYC, Intel Xeon).", "a run of our DFT code that needed more memory, 2 runs (190 atoms): 370 to 576 s each on 16 vCPUs (AMD EPYC).", "rev-vdW-DF2 single point on a slab in our DFT code, with a search for lower electronic states, 3 runs (190 to 210 atoms): 714 to 1,709 s each on 32 vCPUs (AMD EPYC, Intel Xeon).", "a search for a fragment's poses with the learned potential PET-MAD (170 atoms): 3,272 s on 16 vCPUs (AMD EPYC).", "a search for a step's saddles with the learned potential PET-MAD, 2 runs (170 to 210 atoms): 2,774 to 4,721 s each on 16 vCPUs (AMD EPYC, Intel Xeon).", "a search for a fragment's poses among spectators with the learned potential PET-MAD (210 atoms): 3,061 s on 16 vCPUs (AMD EPYC).", "rev-vdW-DF2 search for a saddle and its ends in our DFT code, with the learned potential PET-MAD choosing the steps (210 atoms): 3,068 s on 16 vCPUs (Intel Xeon).", "r²SCAN+rVV10 single point on a slab in our DFT code, with a search for lower electronic states (190 atoms): 597 s on 16 vCPUs (AMD EPYC).", "optB88-vdW single point on a slab in our DFT code, with a search for lower electronic states (190 atoms): 308 s on 16 vCPUs (Intel Xeon).", "RPBE single point on a slab in our DFT code, with a search for lower electronic states (190 atoms): 218 s on 16 vCPUs (AMD EPYC).", "rev-vdW-DF2 single point on a slab in our DFT code, with a search for lower electronic states (190 atoms): 106 s on 16 vCPUs (Intel Xeon).", "r²SCAN+rVV10 single point on a slab in our DFT code, with a search for lower electronic states (210 atoms): 491 s on 32 vCPUs (AMD EPYC).", "optB88-vdW single point on a slab in our DFT code, with a search for lower electronic states (210 atoms): 158 s on 32 vCPUs (AMD EPYC).", "RPBE single point on a slab in our DFT code, with a search for lower electronic states (210 atoms): 132 s on 32 vCPUs (AMD EPYC).", "rev-vdW-DF2 force constants of an adsorbate by finite differences in our DFT code, 4 runs (210 atoms): 1,589 to 4,010 s each on 16 vCPUs (AMD EPYC, Intel Xeon)."]}